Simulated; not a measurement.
{"fragment": "Ti(CH3)Cl3", "formula": "TiCH3Cl3", "covered_by": "Si*, 12 in the cell, or 8.8 a nm²", "face": "C54-TiSi₂(111)", "about": "Part of a network of reactions for the thermal atomic layer deposition of TiSi2 on itself. The slab was cut from the crystal at rev-vdW-DF2's lattice (a = 4.805, b = 8.267, c = 8.541 Å), and is 6.9 Å thick, with its lowest 42% of atoms held and Si outermost. In rev-vdW-DF2 it had the lowest surface energy of 26 endings of 9 low-index faces that aren't polar, each in its smallest cell, at chemical potentials midway between those of the film's equilibria with its two neighbouring solids. In rev-vdW-DF2's tests of this slab with Cl, CO and an adatom, a finer k-mesh than the energies' moved an energy of adsorption by up to 0.01 eV (1.1%), a wider cell (where the site was the same) by 0.006 eV (0.5%), and more held layers by 0.04 eV (3.5%), where the percentages are of those energies' mean size. The film is taken to be this form of the crystal, though it may grow in another, or be amorphous.", "method": "Plane-wave PAW DFT in our DFT code. rev-vdW-DF2 made the structures and vibrations, from starts that learned potentials proposed, and r²SCAN+rVV10, optB88-vdW and RPBE are single points on those structures. optB88-vdW is close kin to rev-vdW-DF2, so their agreement shows little. RPBE has no dispersion, so it binds large fragments too weakly, to the slab and to each other. A star marks what is adsorbed. Energies are electronic, with no zero-point energy unless they say so. PET-MAD ran with D3 dispersion. The slab is Ti24Si48, with its lowest 30 atoms held, in a cell of 1.36 nm² by 27.5 Å, with a dipole correction. Its k-mesh is 2×2 shifted for structures and 3×3 for energies, which are extrapolated from a Gaussian smearing of 0.2 eV. Each energy had a search for lower electronic states. rev-vdW-DF2's also tested for a magnet, and the other methods have spin only where it found one. In a bond or a structure the slab's atoms are marked (s) and the layer's (l), and z is from the slab's highest atom under the layer alone. Atoms count as bonded within 1.22 times the sum of their covalent radii plus 0.1 Å, and hollows of different stacking aren't told apart. Wavenumbers are with the slab held still, so by the reduced mass the stretch of a bond to one of its atoms is too low, by up to about half where that atom is much the lighter. The layer is held still too, so the stretch of a heavy atom's bond to one of its light atoms can be several times too low. The layer serves as the surface. Its atoms stay near their places in the lowest arrangement found in which all touch the slab, and none of the slab's moves by over about 1.8 Å. Each energy is taken against that layer alone. Whatever the equation names is added to the whole layer. Whether such a layer would form, or last at a process's temperature, isn't tested here.", "the_layer_alone_in_rev-vdW-DF2": {"copies_by_their_bonds": {"Si to 4 Si and 2 Ti": 6, "Si to 2 Si and 1 Ti": 6}, "contacts_of_bonding_length_between_copies": {"Si–Si": 12}, "it_rebuilds_the_face": "It moves atoms of the slab by up to about 1.2 Å."}, "known_errors": ["Against 9 binding energies of H, O and small molecules on Ru, Rh and Ir, derived from measurements, the mean absolute error was 0.33 eV (29% of the mean size) in rev-vdW-DF2, 0.49 (43%) in r²SCAN+rVV10, 0.33 (29%) in optB88-vdW and 0.29 (25%) in RPBE. In rev-vdW-DF2, all of them were too strong. RPBE's error is mostly that of NH₃ and two alkanes, which it binds too weakly or not at all. In rev-vdW-DF2, 7 differences between them of over 0.2 eV (0.61 on average) were 25% off, and 100% had the right sign. So rev-vdW-DF2 missed our pass mark (0.2 eV and 25%, with differences under 50% off and 85% right in sign). Trends between faces are barely tested. No measured case had a halogen, a precursor or a large ligand, or was on Mo or a compound.", "In all 26 whole reactions that were checked against tabulated enthalpies (of metal halides, carbonyls and RuO₄), all four methods put the way from the gaseous precursor to the film too far uphill, by a mean 1.6 to 1.9 eV a molecule (47% to 57% of the mean size). Their spread doesn't show this error, and how it's shared among the steps is unknown.", "That check is of clean faces. Among spectators only two values were checked, water's binding among O on Ru and CO's barrier to burning among O on Rh (with 0.44 of a layer, against the measured 0.5), and the mean absolute error was 0.18 eV (20% of the mean size) in rev-vdW-DF2, 0.33 (37%) in r²SCAN+rVV10, 0.18 (21%) in optB88-vdW and 0.27 (30%) in RPBE. These are too few for a pass.", "A lower arrangement may exist. A fragment that is no step's reactant has seldom had such a start.", "Of 161 random states and tops on covered faces, a search twice as long from another seed found one lower by over 0.1 eV for 29 (18%), by 1.12 eV at most, and only a higher one for 25. It found one for 1 of the 2 that had none.", "In 14 random cases with no spin in the narrower cells, VASP's r²SCAN+rVV10 gave the saddles' heights over their two ends within 0.008 eV of this program's on average (1.0% of their mean size), and 0.04 eV at worst."], "search": "The learned potential PET-MAD relaxed 112 starts, and then 96 changes to the lowest. The starts brought the free molecule down onto the layer, and as that could bond its centre to the surface, 72 more were docked. Another learned potential relaxed the lowest again, with more starts. DFT relaxed 5 of the proposed structures.", "reaction": "Ti(CH3)Cl3(g) → Ti(CH3)Cl3*", "its_energy_eV": {"covered": {"rev-vdW-DF2": -0.48, "r²SCAN+rVV10": -0.49, "optB88-vdW": -0.61, "RPBE": 0.57, "range": "1.18 eV, 220% of their mean size (0.13 eV without RPBE)", "signs": "differ, but only by RPBE's"}, "clean": {"rev-vdW-DF2": -1.11, "r²SCAN+rVV10": -1.08, "optB88-vdW": -1.14, "RPBE": 0.09}}, "rise_from_the_clean_face_eV": {"rev-vdW-DF2": 0.62, "r²SCAN+rVV10": 0.59, "optB88-vdW": 0.53, "RPBE": 0.48, "range": "0.14 eV, 25% of their mean size (0.09 eV without RPBE)", "signs": "agree"}, "in_rev-vdW-DF2": {"bonded": "Ti to 1 Si", "bonded_on_the_clean_face": "Ti to 3 Si and 1 Ti; C to 1 Si; Cl to 1 Si", "bonds_to_the_slab_Å": {"Ti1–Si(l)": [2.74]}, "own_bonds_Å": {"Ti1–C2": 2.06, "C2–H3": 1.1, "C2–H4": 1.11, "C2–H5": 1.1, "Ti1–Cl6": 2.3, "Ti1–Cl7": 2.28, "Ti1–Cl8": 2.22}, "bader_charge_e": -0.27, "bader_charges_e": {"Ti1": 1.8, "C2": -0.4, "H3": 0.03, "H4": 0.01, "H5": 0.03, "Cl6": -0.6, "Cl7": -0.6, "Cl8": -0.55}, "work_function_eV": {"the_layer_alone": 5.03, "with_it": 5.4}, "wavenumbers_cm-1": "20 22 37 45 68 84 110 130 131 153 177 206 302 375 394 479 532 555 1086 1346 1363 2907 3009 3050", "structure_Å": "Ti1 0.00 0.00 3.56; C2 1.01 0.56 5.26; H3 1.33 -0.33 5.83; H4 1.90 1.10 4.88; H5 0.40 1.23 5.87; Cl6 1.39 -1.77 3.10; Cl7 -0.91 2.06 3.18; Cl8 -1.82 -1.11 4.16; Si(l) 1.05 0.60 1.10"}, "doubts": ["Some of these results are doubtful; see the notes after them."], "notes_on_the_results": {"doubts": ["In rev-vdW-DF2 1 of 5 starts of Ti(CH3)Cl3* on the clean face didn't stay as they were. The lowest of those became TiCl3* + CH3*, 0.35 eV below the given state, which may be short-lived."]}, "run_times": ["a search for a fragment's layers with the learned potential PET-MAD (102 atoms): 2,171 s on 16 vCPUs (AMD EPYC).", "anneals by molecular dynamics, and relaxations with a learned potential, and not DFT (84 atoms): 143 s on one shared H100.", "relaxations with a learned potential, and not DFT, 2 runs (84 to 92 atoms): 1 to 6 s each on one shared H100.", "rev-vdW-DF2 relaxation of a slab in our DFT code, 7 runs (84 to 92 atoms): 62 to 588 s each on 16 vCPUs (AMD EPYC, Intel Xeon).", "rev-vdW-DF2 single point on a slab in our DFT code, with a search for lower electronic states, 4 runs (84 to 92 atoms): 19 to 460 s each on 16 vCPUs (AMD EPYC, Intel Xeon).", "a search for a fragment's poses with the learned potential PET-MAD (92 atoms): 939 s on 16 vCPUs (AMD EPYC).", "r²SCAN+rVV10 single point on a slab in our DFT code, with a search for lower electronic states, 2 runs (84 to 92 atoms): 252 to 515 s each on 16 vCPUs (Intel Xeon).", "optB88-vdW single point on a slab in our DFT code, with a search for lower electronic states, 2 runs (84 to 92 atoms): 48 to 159 s each on 16 vCPUs (AMD EPYC, Intel Xeon).", "RPBE single point on a slab in our DFT code, with a search for lower electronic states, 2 runs (84 to 92 atoms): 42 to 47 s each on 16 vCPUs (AMD EPYC, Intel Xeon).", "rev-vdW-DF2 force constants of an adsorbate by finite differences in our DFT code, 2 runs (92 atoms): 347 to 496 s each on 16 vCPUs (AMD EPYC, Intel Xeon)."]}